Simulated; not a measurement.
{"formula": "Ti6WCo5", "space_group": "Immm", "property": "magnetic ground state among collinear orders", "method": {"name": "r²SCAN", "program": "dft", "known_error": "On metals of V to Ni other than oxides and halides in our tests, it told rightly whether a magnet has a net moment or is an antiferromagnet in 82 of 96, made strong magnets' net moments 14% too large on average, and gave moments to 13 of 22 that have no magnetic order. Its competing phases and elements may have used any of our builds. Put on one zero, their energies agreed within 0.13 meV per atom in nine of ten, but about one magnetic run in fifty ended in another state."}, "notes": ["The moments are spins alone, and a site's is that within a sphere whose radius is about 0.4 of its atom's shortest bond.", "A label such as Ti1 counts that element's sites, in the structure's order.", "The values with spin–orbit coupling rest on a further run, with no atom moved and the spins started along c. All the others leave it out.", "The polarisation is averaged over about 0.1 eV.", "Moments that are too large can reverse the polarisation's sign, as they do in iron.", "r²SCAN puts the magnetic metals Cr, Fe and Co too low in energy beside many of their compounds, so one that has been made can seem unstable, most of all where that element is among its competing phases.", "In our tests r²SCAN made most magnetic metals' net moments too large, a few by over half. A weak moment can be several times too large, and even a large one may not be real."], "caution": "Some of these results are doubtful; see the notes after them.", "values": {"magnetic_order": "ferromagnetic", "kind_of_order_is_decided_in_this_method": true, "net_moment_μB_per_formula_unit": 3.07, "magnetisation_T": 0.22, "site_moments_μB": {"Ti1": -0.29, "Ti2": -0.33, "W": 0.05, "Co1": 1.27, "Co2": 1.28, "Co3": 1.35}, "spin_polarisation_at_fermi_level_percent": 61, "with_spin_orbit": {"sizes_of_spin_moments_μB": {"Ti": 0.32, "Co": 1.31}, "net_spin_moment_μB_per_formula_unit": 3.06}, "without_it_on_the_same_k_points": {"sizes_of_spin_moments_μB": {"Ti": 0.32, "Co": 1.31}, "net_spin_moment_μB_per_formula_unit": 3.04}, "list_of_orders": [{"order": "parallel spins", "energy_meV_per_magnetic_atom": 0}, {"order": "spins opposed in all of the Co2–Co3 pairs at 2.99 Å, none at 3.02 Å and all of the Co1–Co2 pairs at 4.25 Å", "energy_meV_per_magnetic_atom": 53}, {"order": "spins opposed in none of the Co2–Co3 pairs at 2.99 Å, half at 3.02 Å and none of the Co1–Co2 pairs at 4.25 Å", "energy_meV_per_magnetic_atom": 60}]}, "structure": {"cell": {"a": 4.273, "b": 6.035, "c": 12.805}, "sites": [["Ti", "4g", 0, 0.2543, 0], ["Ti", "8l", 0, 0.2482, 0.3317], ["W", "2b", 0, 0.5, 0.5], ["Co", "2c", 0.5, 0.5, 0], ["Co", "4i", 0, 0, 0.1681], ["Co", "4j", 0.5, 0, 0.3315]], "relaxed_in": "r²SCAN", "starting_structure": "a calculated one from the Alexandria database"}, "ground_state": {"method": "r²SCAN", "program": "dft", "energy_above_hull_meV_per_atom": 34}, "notes_on_the_results": {"notes": ["By their coarse meshes of k-points, the list's energies can be several meV off.", "The opposed moments on Ti are too small to count in the order's name, and over 0.5 μB they would make it ferrimagnetic.", "This is the lowest state found from 24 collinear starts. The list's distances and energies, per Co, are from rougher runs with fewer k-points, on the structure relaxed from parallel spins. With the two compared states relaxed and with the full k-points, the best other state lies 51 meV per Co higher. The list leaves out further states, from +60 up."]}}